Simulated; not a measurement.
{"title": "SiF₂ leaving (*O)₂(*SiF)SiF, with its neighbour's F, on Si(100)-(2×1), with one F on each dimer atom", "sort": "elimination of a divalent product", "process": "chemical etching, by neutral molecules or atoms in a vacuum, with no ions, light or solvent", "equation": "(*O)₂(*SiF)SiF → the surface without it + SiF₂(g)", "notation": "A star marks an atom that is bound to the rest of the solid, a dot a dangling bond, and (g) one molecule or atom in the gas.", "surface": "Si(100)-(2×1), with one F on each dimer atom. An O atom was put into each of two of the reacting atom's bonds to the solid.", "series": [{"series": "A surface atom takes its neighbour's end group and leaves with two (the surface: Si(100)-(2×1), with one F on each dimer atom; the site: 1; the atom's end groups: F; the atom's bonds to the solid: 3; the group that moves: F)", "what_changes": "the O atoms in its back bonds", "here": "2"}, {"series": "A surface atom takes its neighbour's end group and leaves with two (the surface: Si(100)-(2×1), with one X on each dimer atom; the site: 1; the atom's end groups: X; the atom's bonds to the solid: 3; the O atoms in its back bonds: 2; the group that moves: X)", "what_changes": "the halogen X", "here": "F"}], "method": {"slab": "The slab was cut from the bulk crystal, with 7 atomic layers and an H-capped back. The lowest 2 layers and their H are held. For this record DFT relaxed all but the 32 held atoms of the slab's 82 (Si₅₆H₁₆O₂F₈), in a periodic cell of 10.87 by 10.87 Å at 90° (1.18 nm²) that is 25 Å high. The cell's sides and the held atoms' places were set beforehand, with our DFT code, another plane-wave PAW code.", "dft": "Plane-wave PAW DFT in VASP 6.6.1, with a cutoff of 500 eV, a 2×2 mesh of k-points shifted from Γ by 0.5 and 0.5 of a step, Gaussian smearing of 0.01 eV and a dipole correction. Each gas is one molecule in a box, at the same cutoff. The PAW datasets are VASP's F_GW_new, H_GW, O_GW_new and Si, whose projectors are applied in real space on slabs. Structures were converged on r²SCAN+rVV10's own forces, to 0.03 eV/Å unless a doubt says otherwise, by our optimiser, in which a learned potential only chooses the next point. Each energy is then a single point from a fresh start, with its total moment held at a whole number. Where a closed shell on a slab had orbitals that polarise easily, or a narrow gap, a start with opposed moments was tried too, and a triplet if that won, if the gap was narrow or, in r²SCAN+rVV10, if one atom had filled and empty levels close together. A molecule with a small gap was tried at other total moments. Other methods began from r²SCAN+rVV10's moments, and on a slab kept an open shell's total. The lowest state is given, and that search can miss a lower one. The values in HSE06-D3(BJ), rev-vdW-DF2 and RPBE are such single points on r²SCAN+rVV10's structures, and not those methods' own minima or saddles. RPBE has no dispersion term, so can put a state that dispersion binds, as it does a large adsorbed molecule, far too high. Short launches in RPBE start each run, seed its spins, and print the charges of r²SCAN+rVV10's orbitals, which they then hold still. Their energies and forces, of which VASP can warn, aren't used. HSE06's exact exchange is on VASP's coarser grid (PRECFOCK = Fast), which by an estimate puts about 1% of such cases off by 0.02 to 0.05 eV, or over 10% of a small value.", "search": "Paths were searched with the potential PET-MAD (PET-MAD-S 1.6, learned from r²SCAN without spin), with D3(BJ) added. From 3 choices of reacting atoms it relaxed 115 poses with the bonds half made, tried to climb from 19 of them to saddles, and drove the bonds from 10 other starts, and found 10 paths, repeats included. The choices were of these sorts: directly; with the two other neighbours drawn together; with the giver drawn towards the vacancy. 6 of the lowest paths were then tried in DFT. The record gives the lowest, preferring those without side reactions. Each saddle has a negative curvature in DFT, and was followed down on both sides. A lower path, or another reaction altogether, may exist. Beside those counts, a second search from 40 new starts, with another learned potential, offered DFT one further path. The lowest product was also sought by a second search, from new starts.", "zero_point_terms": "They are harmonic, from the vibrations of 10 atoms at and around the reacting bonds, with all the others held. DFT's are from central differences of 0.03 Å, which soften the turning of an X–H, so that a free H₂'s or HF's reads up to about 200i cm⁻¹. "}, "known_errors": ["Against seven measured activation energies of eliminations from silanes, halodisilanes and germanes in the gas, r²SCAN+rVV10 with zero-point terms was off by 0.18 eV on average (8%), and missed our mark on the changes between like reactions (0.28 eV off, or about 100% of their mean size). On those molecules ωB97M-V (7%) and CCSD(T) (5%) met our marks. Taking SiF₂, SiCl₂, GeCl₂ or GeBr₂ out of a whole dimer on a perfect (100) terrace needed about twice the energy that their measured desorption temperatures imply (2.1 eV or 93% more, for an assumed prefactor of 10¹⁴ per second), which missed our mark, so a real face probably loses them by another route. These checks, and any counts of repeated searches, are from calculations in our DFT code, another code. The quickest 26 of 28 steps that were searched afresh in both codes had the same sort of outcome, though in one a search found only a part of the path. Their r²SCAN+rVV10 barriers and other energies differed by a mean 0.018 eV (under 2%), and by at most 0.05 eV but for two reaction energies (0.13 and 0.28 eV), whose searches probably found different products. The other 2 weren't compared.", "In a random 44 steps with a whole barrier, a harder search from another seed moved that by a mean 0.04 eV (3%), and lowered no highest saddle by over 0.05 eV, but in two it found only a barrier 0.3 or 0.5 eV (5 or 48%) higher. Of eight with a partial or stray path, it lowered one by 1.05 eV (75% of those barriers' mean). Of 11 with no barrier, it gave a saddle in one. ", "Energies are electronic ones, extrapolated to no smearing, with no zero-point, thermal or entropy terms and no spin–orbit coupling. They hold for this slab and coverage, and the slab's size wasn't varied for this case."], "doubts": ["This takes an atom from a perfect terrace, and leaves its neighbour stranded beside the vacancy. On a real face that neighbour can move away, and atoms at steps and defects can leave first, which weren't calculated.", "Some of these results are doubtful; see the notes after them."], "reacting_bonds": {"mechanism_searched": "The reacting Si atom takes F from a neighbour to which it's bonded, and parts from all three of its neighbours.", "site_and_mechanism": "directly", "bonds_to_form": ["Si49–F76"], "bonds_to_break": ["Si52–F76", "Si49–Si52", "Si49–O81", "Si49–O82"]}, "outcome": "One saddle was found on the path. After that the new bonds are made, but what leaves had to be dragged off, and fell back when it was let go, so the path's end is no minimum.", "values": [{"quantity": "barrier, for a later part of the step, with further reactions", "definition": "The energy of the saddle less that of the path's start. Each method takes its own largest such value, among the sound states that it calculated, so in RPBE it's from the surface before the step to the saddle. It isn't that of the equation as written, since other bonds have changed too (in the path's start, Si41–O82 parted).", "eV": {"r²SCAN+rVV10": 3.67, "HSE06-D3(BJ)": 3.89, "rev-vdW-DF2": 3.02, "RPBE": 3.17}, "agreement": "The slab's 3 methods with dispersion span 0.87 eV, or 24% of r²SCAN+rVV10's value.", "zero_point_term_to_add_eV": {"r²SCAN+rVV10": -0.1}}, {"quantity": "reaction energy, with further reactions", "definition": "The energy of the products apart less that of the surface before the step. It's negative where the step releases energy. The surface after is the lowest of 4 relaxed forms. It isn't that of the equation as written, since other bonds have changed too (in the surface after the step, Si56–O81 formed, and Si48–Si56 parted).", "eV": {"r²SCAN+rVV10": 3.06, "HSE06-D3(BJ)": 3.14, "rev-vdW-DF2": 2.42, "RPBE": 1.97}, "agreement": "The slab's 3 methods with dispersion agree on the sign, and span 0.72 eV, or 24% of r²SCAN+rVV10's value. RPBE, without dispersion, has the same sign as r²SCAN+rVV10.", "zero_point_term_to_add_eV": {"r²SCAN+rVV10": -0.12}}], "notes": ["Where two minima follow each other on the path, the saddle between them wasn't located. They can differ in conformation or in bonding.", "No rate is given, since the barrier or the vibrations that were calculated don't support one.", "HSE06-D3(BJ)'s values, and any that build on them, are less sure for the saddle, where r²SCAN+rVV10's gap is under 0.3 eV, since exact exchange on so few k-points can open a false gap."], "states": {"about": "All of these are r²SCAN+rVV10's, unless a key names another method. An atom's number is its place in the cell, and a bonded neighbour is any atom within about 1.3 times the sum of the covalent radii, which at a saddle can be a mere contact. Energies count from the surface before the step, with any arriving gas far away. An imaginary wavenumber is from DFT's curvature along a direction that the optimiser's model gave, so its size is roughly a lower limit. An atom's moment is that within its Voronoi cell. A slab's gap and edges are those of the whole thin slab at its k-points, surface states and underside included, so they aren't the material's own. Those points omit Γ, so they can overstate even the slab's gap, and serve only to compare states. Where a molecule has no bound empty level, its LUMO is a state of its box. The dipole is the whole cell's, and is positive where its positive end is on top. Bader's charges are left out where their basins were doubtful, and on a slab with covalent bonds between like atoms, where their signs can mislead. Hirshfeld's are on another scale, and are usually several times smaller. ", "in_order": [{"state": "the surface before the step", "is": "a minimum", "energy_eV": 0.0, "lengths_Å": {"Si49–F76": 3.29, "Si52–F76": 1.6, "Si49–Si52": 2.39, "Si49–O81": 1.62, "Si49–O82": 1.62}, "bonded_neighbours_Å": {"Si49": "F73 1.57, O81 1.62, O82 1.62, Si52 2.39", "Si52": "F76 1.60, Si44 2.36, Si43 2.36, Si49 2.39", "F76": "Si52 1.60", "O81": "Si49 1.62, Si48 1.65", "O82": "Si49 1.62, Si41 1.65"}, "hirshfeld_charges_e": {"Si49": 0.46, "Si52": 0.19, "F76": -0.18, "O81": -0.29, "O82": -0.29}, "gap_eV": {"r²SCAN+rVV10": 1.55, "HSE06-D3(BJ)": 2.03}, "band_edges_from_the_vacuum_eV": {"r²SCAN+rVV10": {"highest_filled": -6.78, "lowest_empty": -5.24}, "HSE06-D3(BJ)": {"highest_filled": -7.16, "lowest_empty": -5.14}}, "dipole_e_Å": -1.08, "angles_deg": {"Si49–O81–Si48": 139}}, {"state": "the path's start", "is": "a minimum", "energy_eV": -0.06, "lengths_Å": {"Si49–F76": 3.33, "Si52–F76": 1.6, "Si49–Si52": 2.42, "Si49–O81": 3.73, "Si49–O82": 1.63}, "bonded_neighbours_Å": {"Si49": "F73 1.59, O82 1.63, Si41 2.31, Si52 2.42", "Si52": "F76 1.60, Si44 2.36, Si43 2.37, Si49 2.42", "F76": "Si52 1.60", "O81": "Si56 1.62, Si48 1.63", "O82": "Si48 1.63, Si49 1.63"}, "hirshfeld_charges_e": {"Si49": 0.33, "Si52": 0.19, "F76": -0.18, "O81": -0.29, "O82": -0.29}, "gap_eV": {"r²SCAN+rVV10": 1.56, "HSE06-D3(BJ)": 2.02}, "dipole_e_Å": -1.06, "other_bonds_since_the_reactants": "Si41–Si49, Si48–O82 and Si56–O81 formed, and Si41–O82 and Si48–Si56 parted"}, {"state": "the saddle", "is": "a saddle", "energy_eV": 3.61, "lengths_Å": {"Si49–F76": 2.99, "Si52–F76": 1.65, "Si49–Si52": 2.4, "Si49–O81": 1.86, "Si49–O82": 1.76}, "angles_deg": {"Si52–F76–Si49": 53, "Si52–Si49–F76": 33, "O81–Si49–F76": 107, "O82–Si49–F76": 157}, "bonded_neighbours_Å": {"Si49": "F73 1.58, O82 1.76, O81 1.86, Si52 2.40", "Si52": "F76 1.65, Si49 2.40, Si43 2.41, Si44 2.72", "F76": "Si52 1.65", "O81": "Si48 1.76, Si56 1.80, Si49 1.86", "O82": "Si49 1.76, Si48 1.81, Si41 1.87"}, "hirshfeld_charges_e": {"Si49": 0.44, "Si52": 0.12, "F76": -0.21, "O81": -0.22, "O82": -0.22}, "moments_muB": {"cell": 0.0, "Si52": 0.23, "Si44": 0.15}, "gap_eV": {"r²SCAN+rVV10": 0.02, "HSE06-D3(BJ)": 0.19}, "dipole_e_Å": -0.92, "other_bonds_since_the_reactants": "Si48–O82 and Si56–O81 formed, and Si48–Si56 parted"}, {"state": "intermediate 1", "is": "a minimum", "energy_eV": 1.17, "lengths_Å": {"Si49–F76": 1.59, "Si52–F76": 3.15, "Si49–Si52": 2.35, "Si49–O81": 1.92, "Si49–O82": 2.79}, "other_bonds_since_the_reactants": "Si48–O82 and Si56–O81 formed, and Si48–Si56 parted"}, {"state": "the path's end", "is": "no minimum, but the point to which the atoms were dragged", "energy_eV": 2.04, "lengths_Å": {"Si49–F76": 1.58, "Si52–F76": 4.11, "Si49–Si52": 2.99, "Si49–O81": 3.38, "Si49–O82": 3.08}, "other_bonds_since_the_reactants": "Si48–O82 and Si56–O81 formed, and Si48–Si56 parted"}, {"state": "the surface after the step", "is": "a minimum", "bonded_neighbours_Å": {"Si52": "Si43 2.35, Si44 2.36", "O81": "Si48 1.64, Si56 1.64", "O82": "Si48 1.66, Si41 1.68"}, "hirshfeld_charges_e": {"Si52": 0.11, "O81": -0.29, "O82": -0.29}, "gap_eV": {"r²SCAN+rVV10": 1.18, "HSE06-D3(BJ)": 1.7}, "band_edges_from_the_vacuum_eV": {"r²SCAN+rVV10": {"highest_filled": -6.53, "lowest_empty": -5.35}, "HSE06-D3(BJ)": {"highest_filled": -6.84, "lowest_empty": -5.14}}, "dipole_e_Å": -0.86, "other_bonds_since_the_reactants": "Si48–O82 and Si56–O81 formed, and Si48–Si56 parted"}, {"state": "the leaving gas", "is": "a molecule of SiF₂", "lengths_Å": {"Si49–F76": 1.6}, "bonded_neighbours_Å": {"Si49": "F76 1.60, F73 1.60", "F76": "Si49 1.60"}, "hirshfeld_charges_e": {"Si49": 0.41, "F76": -0.2}, "homo_lumo_gap_eV": {"r²SCAN+rVV10": 4.47, "HSE06-D3(BJ)": 5.39}}]}, "structures": {"about": "Positions in Å of the reacting groups and the atoms that hold them, with the vacuum along +z. The minima and saddles are r²SCAN+rVV10's. The slab is periodic in its plane, so two bonded atoms may be printed a cell apart.", "the path's start": "Si41 4.35 6.85 13.66; Si43 3.98 1.45 13.80; Si44 6.78 4.11 13.73; Si48 1.27 4.17 13.76; Si49 3.67 5.24 15.18; Si52 5.00 3.22 14.99; Si56 0.27 1.76 15.22; F73 3.73 5.67 16.70; F76 5.48 2.75 16.45; O81 0.48 3.34 14.91; O82 2.11 5.18 14.72", "the saddle": "Si41 4.07 6.62 13.60; Si43 4.05 1.44 13.81; Si44 6.55 4.03 13.86; Si48 1.65 4.29 13.39; Si49 3.19 4.14 15.53; Si52 5.05 2.64 15.66; Si56 0.65 1.98 15.19; F73 2.77 4.96 16.81; F76 4.47 1.87 17.00; O81 1.51 3.54 14.99; O82 2.92 5.29 14.22", "the surface after the step": "Si41 3.92 6.59 13.64; Si43 4.10 1.41 13.76; Si44 6.70 4.02 13.72; Si48 1.67 4.39 13.66; Si52 4.85 3.28 14.98; Si56 0.49 2.04 15.17; O81 0.99 3.59 14.92; O82 2.78 5.50 14.20"}, "notes_on_the_results": {"doubts": ["At the path's start Si49–O81 parted already. No saddle was located for that, and one may lie higher.", "By the path's start, Si41–O82 and Si48–Si56 parted too. The equation doesn't show that, and the energies include it.", "By the surface after the step, Si56–O81 formed too. The equation doesn't show that, and the energies include it.", "Another proposed path, which might be lower, came to nothing in DFT. What was to leave only moved into another bond.", "In the saddle the slab has no gap over its k-points, as where a carrier spreads through it, so its total moment is only the one that was imposed. ", "The single point of the saddle has a force of 0.29 eV/Å, where the run that made its structure had 0.03. That run had no spin, and the single point has moments."]}, "run_times": ["relaxations with the learned potential PET-MAD and D3(BJ) (82 atoms): 79 s on 8 vCPUs (AMD EPYC).", "r²SCAN+rVV10 relaxation in VASP, with the learned potential PET-MAD choosing the steps (82 atoms): 546 s on 16 vCPUs (AMD EPYC).", "r²SCAN+rVV10 single point in VASP, after a rough start in RPBE, 12 runs (79 to 82 atoms): 217 to 2,362 s each on 32 vCPUs (AMD EPYC, Intel Xeon).", "search for the step's paths with the learned potential PET-MAD and D3(BJ) (82 atoms): 4,265 s on 16 vCPUs (AMD EPYC).", "starts for a second search with the learned potential PET-MAD and D3(BJ) (82 atoms): 286 s on 8 vCPUs (AMD EPYC).", "searches for saddles and their ends with a learned potential, and not DFT (82 atoms): 279 s on one shared H100.", "single points on a second search's paths with the learned potential PET-MAD and D3(BJ) (82 atoms): 36 s on 4 vCPUs (AMD EPYC).", "r²SCAN+rVV10 relaxation in VASP, with the learned potential PET-MAD choosing the steps, 6 runs (79 to 82 atoms): 287 to 1,095 s each on 32 vCPUs (AMD EPYC, Intel Xeon).", "r²SCAN+rVV10 search for saddles and their ends in VASP, with the learned potential PET-MAD choosing the steps, 2 runs (82 atoms): 39,312 to 86,477 s each on 32 vCPUs (AMD EPYC, Intel Xeon).", "search for the lowest product with the learned potential PET-MAD and D3(BJ) (82 atoms): 139 s on 16 vCPUs (Intel Xeon).", "first guesses at the step's saddles with the learned potential PET-MAD and D3(BJ) (82 atoms): 342 s on 16 vCPUs (AMD EPYC).", "relaxations with a learned potential, and not DFT (79 atoms): 13 s on one shared H100.", "checks of the proposed structures with the learned potential PET-MAD and D3(BJ) (82 atoms): 20 s on 8 vCPUs (Intel Xeon).", "r²SCAN+rVV10 relaxation of a molecule in VASP, with the learned potential PET-MAD choosing the steps (3 atoms): 80 s on 8 vCPUs (Intel Xeon).", "r²SCAN+rVV10 single point of a molecule in VASP, after a rough start in RPBE (3 atoms): 78 s on 8 vCPUs (Intel Xeon).", "rev-vdW-DF2 single point of a molecule in VASP, after a rough start in RPBE (3 atoms): 38 s on 8 vCPUs (Intel Xeon).", "RPBE single point of a molecule in VASP, after a rough start in RPBE (3 atoms): 16 s on 8 vCPUs (Intel Xeon).", "HSE06-D3(BJ) single point of a molecule in VASP, after a rough start in RPBE (3 atoms): 23 s on 8 vCPUs (Intel Xeon).", "rev-vdW-DF2 single point in VASP, after a rough start in RPBE, 3 runs (79 to 82 atoms): 205 to 369 s each on 16 vCPUs (Intel Xeon).", "RPBE single point in VASP, after a rough start in RPBE, 3 runs (79 to 82 atoms): 144 to 427 s each on 16 vCPUs (Intel Xeon).", "HSE06-D3(BJ) single point in VASP, after a rough start in RPBE, 4 runs (79 to 82 atoms): 573 to 12,760 s each on 32 vCPUs (AMD EPYC, Intel Xeon).", "rev-vdW-DF2 single point in VASP, after a rough start in RPBE (82 atoms): 1,071 s on 32 vCPUs (AMD EPYC).", "RPBE single point in VASP, after a rough start in RPBE (82 atoms): 206 s on 32 vCPUs (Intel Xeon).", "r²SCAN+rVV10 force constants by finite differences in VASP, 4 runs (79 to 82 atoms): 2,658 to 5,203 s each on 32 vCPUs (AMD EPYC, Intel Xeon).", "r²SCAN+rVV10 force constants by finite differences in VASP (3 atoms): 385 s on 8 vCPUs (Intel Xeon)."]}